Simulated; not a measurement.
{"formula": "TeO2", "space_group": "Fdd2", "property": "elastic stiffness", "method": {"name": "r²SCAN, from the stresses under strains of about 1% with the atoms relaxed, at 0 K", "program": "dft", "known_error": "In our tests of r²SCAN on semiconductors and insulators without moments, the bulk modulus was typically 6% from the measured one (167 crystals), and the shear modulus 4%, mostly too high (57)."}, "notes": ["The constants are the independent ones, in Voigt's notation, with x along a and y in the plane of a and b.", "The first three moduli are a polycrystal's, as Hill's means of Reuss's and Voigt's bounds, and they give the sound speeds and the Debye temperature. The hydrostatic bulk modulus is a single crystal's, in the limit of zero pressure. The minimum conductivity is Cahill's estimate of what vibrations alone would carry in the same solid fully disordered, at high temperature, and isn't the crystal's.", "An elastically stable crystal can still have unstable vibrations.", "The values leave out spin–orbit coupling.", "The remaining notes are on the crystal's structure and ground state.", "The gap in r²SCAN is typically 20 to 30% too narrow, by our tests."], "caution": "Some of these results are doubtful; see the notes after them.", "values": {"bulk_modulus_GPa": 38.3, "shear_modulus_GPa": 23.7, "young_modulus_GPa": 59.0, "poisson_ratio": 0.24, "elastically_stable": true, "elastic_constants_GPa": {"C11": 48.2, "C12": 37.1, "C13": 23.8, "C22": 145, "C23": 16.1, "C33": 41.4, "C44": 5.1, "C55": 11.9, "C66": 108}, "density_g_per_cm3": 5.53, "hydrostatic_bulk_modulus_GPa": 33.3, "bulk_modulus_bounds_GPa": [33.3, 43.2], "shear_modulus_bounds_GPa": [11.9, 35.6], "universal_anisotropy_index": 10, "bulk_over_shear_modulus": 1.61, "young_moduli_along_x_y_z_GPa": [28.9, 116, 29.6], "linear_compressibilities_along_x_y_z_per_TPa": [10.5, 2.3, 17.2], "longitudinal_sound_speed_km_per_s": 3.56, "transverse_sound_speed_km_per_s": 2.07, "mean_sound_speed_km_per_s": 2.3, "debye_temperature_K": 272, "minimum_lattice_thermal_conductivity_W_per_m_K": 0.68}, "measured": ["Measured on TeO2 (P43212): Debye temperature 232 K (calorimetric, specific heat down to 0.06 K).", "Measured on TeO2 (P43212): Debye temperature 231.9 K (single crystal, 303 K, from elastic constants, resonant ultrasound elastic constants).", "Measured on TeO2 (amorphous): Debye temperature 249 K (298 K, from elastic constants, sound velocity).", "Measured on TeO2 (P41212): Poisson's ratio 0.33.", "Measured on TeO2 (tetragonal, P41212): Poisson's ratio 0.314 (298 K, Hill average from single-crystal constants, ultrasonic pulse).", "Measured on TeO2 (amorphous): Young's modulus 50.7 GPa (298 K, ultrasonic).", "Measured on TeO2 (P41212): Young's modulus 45 GPa.", "Measured on TeO2 (P41212): bulk modulus 46 GPa.", "Measured on TeO2 (tetragonal, P41212): bulk modulus 46.75 GPa (298 K, isothermal, Hill average from single-crystal constants, ultrasonic pulse).", "Measured on TeO2 (tetragonal, P41212): bulk modulus 43.22 GPa (298 K, isothermal, Hill average from single-crystal constants, ultrasonic pulse).", "Measured on TeO2 (P41212): density 5.9 g/cm³.", "Measured on TeO2 (α (paratellurite), P41212): density 6 g/cm³ (single crystal).", "Measured on TeO2 (paratellurite, P41212): density 6.018 g/cm³ (298 K, X-ray diffraction).", "Measured on TeO2 (tetragonal, P41212): longitudinal speed of sound 3.512 km/s (298 K, Hill average from single-crystal constants, ultrasonic pulse).", "Measured on TeO2 (tetragonal, P41212): longitudinal speed of sound 3.472 km/s (293 K, Hill average from single-crystal constants, ultrasonic pulse).", "Measured on TeO2 (P43212): mean speed of sound 1.907 km/s (single crystal, 303 K).", "Measured on TeO2 (tetragonal, P41212): shear modulus 20.15 GPa (298 K, Hill average from single-crystal constants, ultrasonic pulse).", "Measured on TeO2 (tetragonal, P41212): shear modulus 18.99 GPa (298 K, Hill average from single-crystal constants, ultrasonic pulse).", "Measured on TeO2 (amorphous): shear modulus 20.6 GPa (298 K, ultrasonic).", "Measured on TeO2 (P41212): transverse speed of sound 0.617 km/s (slow shear mode).", "Measured on TeO2 (P41212): transverse speed of sound 0.62 km/s (slow shear wave)."], "structure": {"cell": {"a": 8.207, "b": 10.389, "c": 4.496}, "sites": [["Te", "8a", 0, 0, 0], ["O", "16b", 0.1015, 0.1879, 0.9641]], "relaxed_in": "r²SCAN", "starting_structure": "a calculated one from the Alexandria database"}, "ground_state": {"method": "r²SCAN", "program": "dft", "energy_above_hull_meV_per_atom": 14, "magnetic_order": "none"}, "notes_on_the_results": {"notes": ["The crystal is so anisotropic that its polycrystal's shear modulus, and what follows from that, is only a rough guide.", "The remaining notes are on the crystal's structure and ground state.", "The crystal lies 14 meV per atom above another structure of this formula, a measured one (COD 1530871) in space group P4_32_12."]}, "run_times": {"this_property": ["r²SCAN relaxation in a fixed cell for the elastic constants, 7 runs (6 atoms, 240 k-points): from 6 s (1 step) to 29 s (5 steps) on 4 vCPUs, summing to 2.2 min."]}}